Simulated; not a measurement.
{"formula": "MgTiRhAl", "space_group": "F-43m", "property": "Raman spectrum", "method": {"name": "harmonic modes at Γ, from force constants, Born charges and Raman tensors by perturbation theory in r²SCAN, with Placzek's formula for a powder's areas at 532 nm and 300 K, off resonance", "program": "The DFT code, with our own scripts for the modes, their symmetries and their areas", "known_error": "In our tests on 40 insulators, half of 110 measured Raman lines were met within 1.4%, and nine in ten within 7%; the line of largest area was the one that is measured strongest in 8 of 10 crystals (whose spectra we took from memory), and no efficiency was set against a measured one."}, "notes": ["Strongest means of largest area. Widths aren't calculated, and a narrow line may stand taller.", "Polar modes are given at their transverse frequencies, with only the Raman area that is scattered within about 15 cm⁻¹ of those. Their longitudinal and oblique waves scatter at other frequencies, and are left out of the lines, the total and the shares.", "Stability away from Γ wasn't calculated.", "The remaining notes are on the crystal's structure and ground state.", "In an intermetallic compound, boride, carbide or silicide of a transition metal, the gap in r²SCAN can be too wide as well as too narrow."], "caution": "Some of these results are doubtful; see the notes after them.", "structure": {"cell": {"a": 6.227}, "sites": [["Mg", "4a", 0, 0, 0], ["Ti", "4c", 0.25, 0.25, 0.25], ["Rh", "4b", 0.5, 0.5, 0.5], ["Al", "4d", 0.75, 0.75, 0.75]], "relaxed_in": "r²SCAN", "starting_structure": "a calculated one from the Open Quantum Materials Database"}, "values": {"lines_allowed_by_symmetry": 3, "strongest_line_cm-1": 272, "strongest_line_percent_of_area": 89, "strongest_line_efficiency_1e-9_per_cm_per_sr": 14000, "total_efficiency_1e-9_per_cm_per_sr": 15000, "lines": [{"frequency_cm-1": 181, "symmetry": "T2", "area_percent_of_strongest": 2, "kinetic_energy_and_motion": "Rh 48%, Mg 23%, Ti 20%"}, {"frequency_cm-1": 272, "symmetry": "T2", "area_percent_of_strongest": 100, "kinetic_energy_and_motion": "Al 50%, Ti 46%"}, {"frequency_cm-1": 369, "symmetry": "T2", "area_percent_of_strongest": 10, "kinetic_energy_and_motion": "Mg 62%, Al 27%"}], "optical_modes_by_where_symmetry_allows_them": {"Raman and infrared": "3T2"}, "mean_electronic_permittivity": 21.54}, "ground_state": {"method": "r²SCAN", "program": "dft", "energy_above_hull_meV_per_atom": 66, "magnetic_order": "none"}, "notes_on_the_results": {"notes": ["With a least direct gap of only 1.50 eV in r²SCAN, the Raman strengths are rough, and in our test a gap of 1.2 eV gave ZnO the wrong strongest line. They grow fast as a gap narrows, so any error in the gap shows in them, and a laser of 2.33 eV that is near the real gap, or above it, gives other strengths, by resonance."]}, "run_times": {"this_property": ["r²SCAN DFPT Γ-point phonons, permittivity and Born charges with their ground state (4 atoms, 7×7×7 k-mesh, further k-points of its own for the field's response): 10 s on 4 vCPUs (AMD EPYC).", "r²SCAN DFPT Raman tensors and χ⁽²⁾ with their ground state (4 atoms, 5×5×5 k-mesh, 8×8×8 k-mesh for the density and further k-points of its own for the field's response): 13 s on 16 vCPUs (Intel Xeon).", "Together these used 4.1 vCPU-minutes."]}}